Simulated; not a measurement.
{"formula": "CsYZnTe3", "space_group": "Cmcm", "property": "large polarons", "method": {"name": "r²SCAN+rVV10, by Fröhlich's model and Feynman's solution of it, from the band masses, the Born charges and the vibrations at Γ, with the response to a field in r²SCAN", "program": "dft", "known_error": "In our tests on six simple semiconductors and halides, the electrons' coupling lay within 20% of the value that follows from measurements in five (listed by Devreese, arXiv:cond-mat/0004497) and was half of it in CuCl (whose measured phonon we took from memory), and holes, edges of d or f bands and compounds of Pb, Bi or Po weren't tested."}, "notes": ["Spin–orbit coupling is left out. Where an edge is made of the levels of Te, other than s levels, it can change that carrier's mass severalfold, and the other values change with the mass.", "Masses are in electron masses, at the polar phonons' energy from each band edge, and α is the Fröhlich coupling. The model leaves out short-range forces, which can trap a carrier whatever its α.", "Here k is in the reciprocal vectors of the cell that is given.", "The remaining notes are on the crystal's structure and ground state.", "The gap in r²SCAN+rVV10 is typically 20 to 30% too narrow, by our tests.", "With spin–orbit coupling a gap in r²SCAN+rVV10 is usually too narrow, so it needn't be nearer the real one than the gap without."], "caution": "Some of these results are doubtful; see the notes after them.", "structure": {"cell": {"a": 4.385, "b": 16.731, "c": 11.638}, "sites": [["Cs", "4c", 0, 0.2557, 0.25], ["Y", "4a", 0, 0, 0], ["Zn", "4c", 0, 0.5404, 0.25], ["Te", "4c", 0, 0.9419, 0.25], ["Te", "8f", 0, 0.3768, 0.5574]], "relaxed_in": "r²SCAN+rVV10", "starting_structure": "a measured one from the Crystallography Open Database"}, "values": {"electron_frohlich_coupling": null, "electron_polaron_binding_meV": null, "electron_polaron_mass_m_e": null, "hole_frohlich_coupling": 1.54, "hole_polaron_binding_meV": 28, "hole_polaron_mass_m_e": 0.59, "mean_longitudinal_polar_phonon_meV": 19}, "ground_state": {"method": "r²SCAN+rVV10", "program": "dft", "energy_above_hull_meV_per_atom": 0, "magnetic_order": "none"}, "notes_on_the_results": {"notes": ["ε∞ is 6.07 and ε₀ is 11.2, and 1/ε∞ − 1/ε₀, as a mean over directions, is 0.0743. The longitudinal polar modes that screen most lie between 10 and 25 meV.", "Electrons, at the zone-boundary point k = (0, 1, 0): the conductivity mass is 0.50, and α uses ⟨√m⟩² = 0.67. Summed over the polar modes, α is 1.69, and with a mean phonon of 18 meV the length √(ħ/2mω) is 17.7 Å. The polaron is bound by 31.5 meV, and its mass is 0.77. With the band's anisotropy, the coupling is taken to add to the polaron's mass as α = 2.22 would in a round band. By direction and band, the masses run from about 0.22 to 1.9 or more, so one mass stands for them only roughly. None of these numbers for the electrons counts as a value, since in r²SCAN+rVV10 another valley at Γ, or a flat stretch of the band, lies within 0.05 eV of their edge, and the model leaves that out.", "Holes, at Γ: the conductivity mass is 0.38, and α uses ⟨√m⟩² = 0.55. Summed over the polar modes, α is 1.54, and with a mean phonon of 18 meV the length √(ħ/2mω) is 19.6 Å. The polaron is bound by 28.4 meV, and its mass is 0.59. With the band's anisotropy, the coupling is taken to add to the polaron's mass as α = 2.17 would in a round band. By direction and band, the masses run from about 0.15 to 1.8 or more, so one mass stands for them only roughly."]}, "run_times": {"this_property": ["r²SCAN+rVV10 finite-difference Γ-point phonons with their ground state (12 atoms, 48 k-points): 67 s on 16 vCPUs (AMD EPYC).", "r²SCAN DFPT permittivity and Born charges with their ground state (12 atoms, 48 k-points, 216-point k-mesh for the density and further k-points of its own for the field's response): 3.4 min on 4 vCPUs (AMD EPYC 9R45).", "r²SCAN+rVV10 single point with band energies, 2 runs (12 atoms, 24 k-points, bands at 56 k-points): 10 to 11 s each on 16 vCPUs (AMD EPYC).", "r²SCAN+rVV10 single point with band energies, 2 runs (12 atoms, 24 k-points, bands at 4 k-points): 9 to 15 s each on 4 vCPUs (AMD EPYC).", "Together these used 38 vCPU-minutes."]}}